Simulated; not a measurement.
{"formula": "Pu7SeBr12", "space_group": "R-3", "property": "electric field gradients and quadrupole couplings", "method": {"name": "r²SCAN+U (U = 1 eV on Pu)", "program": "dft", "known_error": "In our tests on 74 crystals, none a known magnet or with a U, 83 quadrupole couplings lay typically 10% from the measured ones, but small ones can be far off, and in four salts with nearly degenerate d orbitals Fe's Mössbauer splittings were mostly 1.6 to 3 times too large."}, "notes": ["The gradients are for atoms at rest. Vzz is the tensor's principal value of largest size. A coupling is the size of eQVzz/h, for the isotope's tabulated quadrupole moment Q (Stone, IAEA, INDC(NDS)-0833, 2021). A site's number counts its element's sites in the structure's order.", "Spin–orbit coupling is left out, which can move the gradients at and beside Pu. In our tests it moved some heavy elements' by next to nothing, and Bi's in Bi₂Se₃ by over half.", "The gradients are those of the magnetic state, whose order, uneven filling of the orbitals or slight distortion can give a site a gradient or an asymmetry that the structure's symmetry forbids. Where it makes a site's atoms differ, the largest is given. An NQR line leaves out the hyperfine field of that order, which would split it.", "The remaining notes are on the crystal's structure and ground state.", "The ground state's moments on plutonium are the spins alone, without the orbital moments that spin–orbit coupling brings. The real moments on plutonium, and their order, may be quite different, and in many such metals they vanish.", "The ground state's two gaps alone don't show whether spin–orbit coupling has inverted the bands.", "r²SCAN+U can choose the wrong magnetic order, or give one to a crystal that really has none."], "caution": "Some of these results are doubtful; see the notes after them.", "values": {"sites": {"Pu1": {"Vzz_1e21_V_per_m2": null}, "Pu2": {"Vzz_1e21_V_per_m2": null}, "Se": {"Vzz_1e21_V_per_m2": -0.31, "asymmetry": 0.0}, "Br1": {"Vzz_1e21_V_per_m2": -10.0, "asymmetry": 0.74, "Vzz_axis": "at 89° to its shortest bond (to Pu)", "isotope": "79Br", "quadrupole_coupling_size_MHz": 75.0, "highest_NQR_line_MHz": 40.8}, "Br2": {"Vzz_1e21_V_per_m2": 1.25, "asymmetry": 0.62, "Vzz_axis": "at 36° to its shortest bond (to Pu)", "isotope": "79Br", "quadrupole_coupling_size_MHz": 9.34, "highest_NQR_line_MHz": 4.96}}}, "structure": {"cell": {"a": 15.105, "c": 10.731}, "sites": [["Pu", "3a", 0, 0, 0], ["Pu", "18f", 0.0505, 0.1794, 0.3423], ["Se", "3b", 0, 0, 0.5], ["Br", "18f", 0.0218, 0.5889, 0.164], ["Br", "18f", 0.0489, 0.177, 0.8275]], "relaxed_in": "r²SCAN+U (U = 1 eV on Pu)", "starting_structure": "a calculated one from the Alexandria database"}, "ground_state": {"method": "r²SCAN+U", "program": "dft", "energy_above_hull_meV_per_atom": 19, "magnetic_order": "ferromagnetic"}, "notes_on_the_results": {"notes": ["In 10²¹ V/m², Vzz comes out as −6.33 (asymmetry 0.00) at Pu1 and +24.6 (asymmetry 0.15) at Pu2. That isn't given as a value, since the f shell may be partly filled, and this calculation can't be relied on for which of its orbitals are filled.", "By Löwdin's projections, Br1's p orbital along the axis of Vzz holds 1.83 electrons, and the two across it 1.73 each on average; Br2's p orbital along the axis of Vzz holds 1.75 electrons, and the two across it 1.77 each on average. These counts move charge from anions to cations, so they compare only between sites with like neighbours, and to about 0.03 electron. In our tests an imbalance of under 0.2 electron followed the gradient poorly.", "At Se, a coarser mesh of k-points may change the gradient by up to a quarter, or by 0.04 × 10²¹ V/m² where it is small.", "The remaining notes are on the crystal's structure and ground state.", "The electrons with a U may settle in several states, and this is the lowest that a search found in this cell.", "The crystal comes out as a metal with its U, which suits insulators: a U favours moments, and an order of charges or orbitals that would open a gap can be missed."]}, "run_times": {"this_property": ["r²SCAN+U single point with electric field gradients, 2 runs (20 atoms, spin-polarised): 6.8 min (162 k-points) and 12 min (7×7×7 k-mesh) on 16 vCPUs (Intel Xeon).", "r²SCAN+U single point (20 atoms, 162 k-points, spin-polarised): 5.6 min on 16 vCPUs (Intel Xeon).", "Together these used 6.4 vCPU-hours."]}}